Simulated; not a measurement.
{"formula": "Cs4Zn3F10", "space_group": "Cmce", "property": "electric field gradients and quadrupole couplings", "method": {"name": "r²SCAN", "program": "dft", "known_error": "In our tests on 74 crystals, 83 quadrupole couplings of various elements lay typically 10% from the measured ones, and within 25% four times in five, though small ones can be far off."}, "notes": ["The gradients are for atoms at rest. Vzz is the tensor's principal value of largest size. A coupling is the size of eQVzz/h, for the isotope's tabulated quadrupole moment Q (Stone, IAEA, INDC(NDS)-0833, 2021). A site's number counts its element's sites in the structure's order.", "The remaining notes are on the crystal's structure and ground state.", "The gap of a halide in r²SCAN is typically 25 to 35% too narrow, by our tests."], "values": {"sites": {"Cs1": {"Vzz_1e21_V_per_m2": -4.34, "asymmetry": 0.78, "isotope": "133Cs", "quadrupole_coupling_size_MHz": 0.36, "highest_NQR_line_MHz": 0.072}, "Cs2": {"Vzz_1e21_V_per_m2": 5.03, "asymmetry": 0.09, "isotope": "133Cs", "quadrupole_coupling_size_MHz": 0.417, "highest_NQR_line_MHz": 0.089}, "Zn1": {"Vzz_1e21_V_per_m2": -2.47, "asymmetry": 0.12, "Vzz_axis": "at 47° to its shortest bond (to F)", "isotope": "67Zn", "quadrupole_coupling_size_MHz": 7.28, "highest_NQR_line_MHz": 2.18}, "Zn2": {"Vzz_1e21_V_per_m2": -3.11, "asymmetry": 0.24, "Vzz_axis": "along b (towards a neighbouring F)", "isotope": "67Zn", "quadrupole_coupling_size_MHz": 9.16, "highest_NQR_line_MHz": 2.72}, "F1": {"Vzz_1e21_V_per_m2": 10.1, "asymmetry": 0.08}, "F2": {"Vzz_1e21_V_per_m2": -5.08, "asymmetry": 0.1}, "F3": {"Vzz_1e21_V_per_m2": 6.5, "asymmetry": 0.05}, "F4": {"Vzz_1e21_V_per_m2": -4.92, "asymmetry": 0.27}}}, "structure": {"cell": {"a": 6.199, "b": 14.524, "c": 13.796}, "sites": [["Cs", "8f", 0, 0.0446, 0.3612], ["Cs", "8f", 0, 0.2442, 0.1091], ["Zn", "4a", 0, 0, 0], ["Zn", "8f", 0, 0.1208, 0.8444], ["F", "8e", 0.25, 0.3873, 0.25], ["F", "8f", 0, 0.0247, 0.145], ["F", "8f", 0, 0.2467, 0.352], ["F", "16g", 0.2143, 0.0995, 0.9626]], "relaxed_in": "r²SCAN", "starting_structure": "a measured one from the Crystallography Open Database"}, "ground_state": {"method": "r²SCAN", "program": "dft", "energy_above_hull_meV_per_atom": 0, "magnetic_order": "none"}, "run_times": {"this_property": ["r²SCAN single point with electric field gradients (34 atoms, 80 k-points): 17 s on 16 vCPUs (AMD EPYC)."]}}